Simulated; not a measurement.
{"formula": "Ba8P5Se", "space_group": "I-4", "property": "electric field gradients and quadrupole couplings", "method": {"name": "r²SCAN+rVV10", "program": "dft", "known_error": "In our tests on 74 crystals, none a known magnet or with a U, 83 quadrupole couplings lay typically 10% from the measured ones, but small ones can be far off, and in four salts with nearly degenerate d orbitals Fe's Mössbauer splittings were mostly 1.6 to 3 times too large."}, "notes": ["The gradients are for atoms at rest. Vzz is the tensor's principal value of largest size. A coupling is the size of eQVzz/h, for the isotope's tabulated quadrupole moment Q (Stone, IAEA, INDC(NDS)-0833, 2021). A site's number counts its element's sites in the structure's order.", "The gradients are those of the magnetic state, whose order, uneven filling of the orbitals or slight distortion can give a site a gradient or an asymmetry that the structure's symmetry forbids. Where it makes a site's atoms differ, the largest is given. An NQR line leaves out the hyperfine field of that order, which would split it."], "caution": "Some of these results are doubtful; see the notes after them.", "structure": {"cell": {"a": 9.759, "c": 9.722}, "sites": [["Ba", "8g", 0.0682, 0.3169, 0.941], ["Ba", "8g", 0.0719, 0.1765, 0.3069], ["P", "2a", 0, 0, 0], ["P", "8g", 0.1269, 0.2479, 0.6241], ["Se", "2c", 0, 0.5, 0.25]], "relaxed_in": "r²SCAN+rVV10", "starting_structure": "a guess, made by putting other elements into another crystal's structure, and relaxing or resizing it with learned potentials"}, "values": {"sites": {"Ba1": {"Vzz_1e21_V_per_m2": -5.91, "asymmetry": 0.36, "Vzz_axis": "at 65° to its shortest bond (to P)", "isotope": "137Ba", "quadrupole_coupling_size_MHz": 33.7, "highest_NQR_line_MHz": 17.2}, "Ba2": {"Vzz_1e21_V_per_m2": -7.02, "asymmetry": 0.36, "Vzz_axis": "at 50° to its shortest bond (to P)", "isotope": "137Ba", "quadrupole_coupling_size_MHz": 40.1, "highest_NQR_line_MHz": 20.5}, "P1": {"Vzz_1e21_V_per_m2": 2.04, "asymmetry": 0.0}, "P2": {"Vzz_1e21_V_per_m2": 1.03, "asymmetry": 0.82}, "Se": {"Vzz_1e21_V_per_m2": 3.28, "asymmetry": 0.0}}}, "ground_state": {"method": "r²SCAN+rVV10", "program": "dft", "energy_above_hull_meV_per_atom": 11, "magnetic_order": "ferromagnetic", "kind_of_order_is_decided_in_this_method": false}, "notes_on_the_results": {"notes": ["At P1, P2 and Se, a coarser mesh of k-points may change the gradient by up to a quarter, or by 0.04 × 10²¹ V/m² where it is small.", "Where the asymmetry is near 1, Vzz's sign and axis say little.", "The remaining notes are on the crystal's structure and ground state.", "The magnetic order is undecided, since no order with opposed spins was tried. DFT often gives a metal weak moments that the real one lacks, so this one's may not be real.", "The ground state's Fermi level lies about 0.3 eV below a gap of about 1.4 eV, with 1 hole between them for every 14 atoms."]}, "run_times": {"this_property": ["r²SCAN+rVV10 single point with electric field gradients, 2 runs (14 atoms, spin-polarised): 1.7 min (192 k-points) and 2.5 min (500 k-points) on 16 vCPUs (AMD EPYC)."]}}